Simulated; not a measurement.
{"formula": "BaTe", "space_group": "Pm-3m", "property": "band gap", "method": {"name": "HSE06, without phonons or spin–orbit coupling, but for the values that name the coupling", "program": "dft", "known_error": "In our tests on 150 semiconductors to which it gave 1 to 4 eV, HSE06 missed the measured gap by 0.3 eV on average, and was up to about 1 eV too narrow in ionic ones."}, "notes": ["The change that spin–orbit coupling makes to the gap is from HSE06 made self-consistent with it.", "The remaining notes are on the crystal's structure and ground state.", "A real form can lie above another if it is made at high pressure or temperature. DFT can also misrank two forms, as r²SCAN puts rutile above anatase, and hcp Co above bcc."], "values": {"band_gap_eV": 1.45, "gap_type": "indirect", "valence_top_at": "M", "conduction_bottom_at": "Γ", "least_direct_gap_eV": 1.71, "least_direct_gap_at": "M", "band_gap_with_spin_orbit_eV": 1.42, "least_direct_gap_with_spin_orbit_eV": 1.53}, "structure": {"cell": {"a": 4.211}, "sites": [["Ba", "1a", 0, 0, 0], ["Te", "1b", 0.5, 0.5, 0.5]], "relaxed_in": "r²SCAN+rVV10", "starting_structure": "a calculated one from the Materials Project"}, "ground_state": {"method": "r²SCAN+rVV10", "program": "dft", "energy_above_hull_meV_per_atom": 140, "band_gap_eV": 1.11, "band_gap_with_spin_orbit_eV": 1.08, "magnetic_order": "none"}, "notes_on_the_results": {"notes": ["The remaining notes are on the crystal's structure and ground state.", "The crystal lies 140 meV per atom above another structure of this formula, a measured one (COD 9008602) in space group Fm-3m."]}, "run_times": {"this_property": ["HSE06 single point (2 atoms, 256 k-points): 12 s on 16 vCPUs (AMD EPYC).", "HSE06 single point with band energies (2 atoms, 54 k-points, bands at 1 k-point): 4 s on 16 vCPUs (Intel Xeon 6975P-C).", "HSE06+SOC single point with band energies (2 atoms, 54 k-points, bands at 1 k-point): 11 s on 16 vCPUs (AMD EPYC).", "Together these used 7.2 vCPU-minutes."]}}